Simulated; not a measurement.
{"formula": "Sr2CeO4", "space_group": "Pbam", "property": "Seebeck coefficient against doping and temperature", "of": {"carriers": "holes"}, "method": {"name": "Boltzmann equation at a constant relaxation time, on r²SCAN's bands with spin–orbit coupling", "program": "The DFT code and BoltzTraP2 26.3.1", "known_error": "In our only tests with gaps over 1 eV in r²SCAN, on three oxides and TiCoSb, whose gaps reach 2.2 eV, it fell short of all 14 measured coefficients, typically by a third. Our checks add no k-points between the lines that a note describes, so a value can occasionally be off by several times what they show, above all where many bands cross near an edge, as in a supercell."}, "notes": ["Each mass is that of one parabolic band with as many holes and the same conductivity or Seebeck coefficient.", "The values without an axis are for grains of all orientations side by side.", "While one sign of carrier conducts, the coefficient depends on how the relaxation time changes with energy, and not on its length. The second set of values has scattering in proportion to the density of states, which in doped crystals missed measurements by more, nearly always falling short, and sometimes had the wrong sign.", "Doping only moves the Fermi level in the static crystal's bands, which is crude at 10²¹ per cm³. Phonon drag and polarons are left out, and whether the crystal can be so doped or so heated isn't calculated.", "The remaining notes are on the crystal's structure and ground state.", "The gap in r²SCAN is typically 20 to 30% too narrow, by our tests."], "caution": "Some of these results are doubtful; see the notes after them.", "structure": {"cell": {"a": 6.118, "b": 10.336, "c": 3.617}, "sites": [["Sr", "4g", 0.0637, 0.3207, 0], ["Ce", "2b", 0, 0, 0.5], ["O", "4g", 0.2267, 0.0431, 0], ["O", "4h", 0.1434, 0.8058, 0.5]], "relaxed_in": "r²SCAN", "starting_structure": "a calculated one from the Materials Project"}, "values": {"net_doping_per_cm3": [1e+18, 1e+19, 1e+20, 1e+21], "seebeck_coefficient_microvolt_per_K": {"300 K": [645, 448, 259, 121], "600 K": [770, 571, 374, 187], "900 K": [813, 615, 417, 221]}, "seebeck_coefficient_with_scattering_by_density_of_states_microvolt_per_K": {"300 K": [565, 367, 174, 10], "600 K": [685, 487, 289, 101], "900 K": [746, 547, 349, 155]}, "seebeck_coefficient_by_axis_microvolt_per_K": {"a": {"300 K": [652, 455, 266, 122], "600 K": [769, 571, 374, 184], "900 K": [809, 611, 412, 215]}, "b": {"300 K": [661, 464, 276, 138], "600 K": [781, 582, 385, 196], "900 K": [816, 618, 419, 221]}, "c": {"300 K": [617, 419, 228, 87], "600 K": [749, 551, 354, 172], "900 K": [814, 616, 418, 227]}}, "conductivity_over_relaxation_time_1e18_per_ohm_m_s": {"300 K": [0.0067, 0.067, 0.63, 4.0], "600 K": [0.0029, 0.029, 0.28, 2.4], "900 K": [0.0018, 0.018, 0.18, 1.6]}, "conductivity_over_relaxation_time_by_axis_1e18_per_ohm_m_s": {"a": {"300 K": [0.0061, 0.06, 0.57, 3.8], "600 K": [0.0027, 0.027, 0.26, 2.2], "900 K": [0.0016, 0.016, 0.16, 1.5]}, "b": {"300 K": [0.008, 0.08, 0.76, 5.5], "600 K": [0.0039, 0.039, 0.38, 3.3], "900 K": [0.0025, 0.025, 0.25, 2.3]}, "c": {"300 K": [0.0061, 0.06, 0.55, 2.7], "600 K": [0.0021, 0.021, 0.2, 1.6], "900 K": [0.0012, 0.012, 0.12, 1.1]}}, "fermi_level_below_the_valence_band_top_eV": {"300 K": [-0.13, -0.07, -0.01, 0.07], "600 K": [-0.35, -0.23, -0.11, 0.01], "900 K": [-0.59, -0.42, -0.24, -0.05]}, "conductivity_mass_in_electron_masses": {"300 K": [4.2, 4.2, 4.5, 7.0], "600 K": [9.7, 9.7, 10, 12], "900 K": [16, 16, 16, 18]}, "seebeck_mass_in_electron_masses": {"300 K": [3.2, 3.3, 3.4, 4.6], "600 K": [4.2, 4.2, 4.3, 4.3], "900 K": [4.0, 4.0, 4.0, 3.8]}, "highest_power_factor_over_relaxation_time_1e10_W_per_m_K2_s": {"300 K": 5.9, "600 K": 8.3, "900 K": 7.8}, "doping_at_that_power_factor_per_cm3": {"300 K": 8e+20, "600 K": 1e+21, "900 K": 1e+21}, "seebeck_coefficient_at_that_power_factor_microvolt_per_K": {"300 K": 130, "600 K": 187, "900 K": 221}, "gap_of_these_bands_eV": 2.44}, "ground_state": {"method": "r²SCAN", "program": "dft", "energy_above_hull_meV_per_atom": 0, "magnetic_order": "none"}, "notes_on_the_results": {"notes": ["Those differ slightly, which adds to the error of any difference between the runs, and can by itself fail a check.", "The bands have a gap of 2.44 eV, against a gap of 2.54 eV without spin–orbit coupling. r²SCAN puts empty f bands too low and filled ones too high, so these results would be unreliable if the narrow f bands of Ce lay near a band edge, which this calculation doesn't tell.", "Within 0.3 eV of their top, the valence bands have maxima at the zone-boundary point k = (0, 0, 0.5) (one valley), at the zone-boundary point k = (0, 0.5, 0.5) (one valley, 0.14 eV lower) and at the zone-boundary point k = (0.5, 0.5, 0) (one valley, 0.19 eV lower). Here k is in the reciprocal axes of the conventional cell. Valleys with a barrier of under 15 meV between them count as one. Where two bands cross, the interpolation can make the crossing look like a valley.", "The sums count the calculated bands' states within 1.2 eV of the band edges, with BoltzTraP2's limit on the Fermi function's argument (fd._FD_XMAX) set to 60. For the second set, our script finds the mean squared velocity at each energy in bins of 0.005 meV, on up to eight randomly shifted k-meshes.", "BoltzTraP2 interpolated the bands from 161 k-points that symmetry leaves distinct, and misses further points near the edges by about 1 meV. The crystal's lattice planes lie up to 10.3 Å apart, so each k-point near a band edge was put on a line of 12 across the zone, at right angles to those planes. As a check, the sums were repeated with lines of half as many, and with a Fourier series that is smoother from one line to the next, each time with other random shifts. That changes the given tables of Seebeck coefficients and conductivities by 3% or less, with a coefficient's size taken as at least 86 μV/K and at most 500.", "The highest power factor is sought among the dopings of 10¹⁷ to 10²¹ per cm³ that give the coefficient the carriers' own sign, and leave the Fermi level within 0.5 eV of the gap. At 600 and 900 K it is still rising at one of those limits."]}, "run_times": {"this_property": ["r²SCAN+SOC single point with band energies, 2 runs (14 atoms, 48 k-points): 1.7 min (bands at 40 k-points) and 1.9 min (bands at 45 k-points) on 4 vCPUs (Intel Xeon).", "r²SCAN+SOC single point with band energies (14 atoms, 48 k-points, bands at 122 k-points): 4.8 min on 16 vCPUs (Intel Xeon).", "BoltzTraP2, band interpolation and Boltzmann transport, 3 runs (14 atoms, 26 bands): from 19 s to 27 s (both of those: 161 irreducible k-points) on 4 vCPUs (AMD EPYC), summing to 65 s.", "BoltzTraP2, band interpolation and search for valleys (14 atoms, 26 bands, 45 irreducible k-points): 2 s on 4 vCPUs (AMD EPYC).", "Together these used 96 vCPU-minutes."]}}